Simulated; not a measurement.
{"what": "Modifying a surface, as before an etch: added O, on bare Cu(111)", "coverage": "4 O atoms in the cell, which is 6.1 per nm², or 1/3 for each (1×1) cell of the unreconstructed face", "series": "The coverage changes, through 1, 3, 4, 6, 9, 12 and 18 in the cell.", "method": "Plane-wave PAW DFT in our DFT code, with a smooth cutoff centred on 570 eV, a shifted 4×4 mesh, a dipole correction, and Gaussian smearing of 0.2 eV, extrapolated to zero. Slabs and gases were relaxed in r²SCAN+rVV10. RPBE and rev-vdW-DF2 are single points on the r²SCAN+rVV10 structures and lattice, and of those only rev-vdW-DF2 has dispersion. The cell keeps the untreated lattice, so a modified layer can be strained. Energies have no zero-point, thermal or spin–orbit terms, and none is a barrier. Each slab's energy had a search for lower electronic states, spin-polarised ones included. Each gas is the lowest of a few shapes, in each functional's own lowest spin, which needn't be the measured ground state.", "starting_surface": "Cu₆₀, over 65.9 Å². The slab was cut from the bulk crystal, with 5 atomic layers. The lowest 2 are held at the bulk's places.", "search": "Basin hopping with short anneals, on the learned potentials PET-MAD-XS and PET-MAD-S (1.6), which have no spin, tried 7,297 structures, with the added atoms on the surface, in its bonds and beneath it. From the lowest, 200 more were tried on another learned potential. The lowest structures on like materials and with other added elements were also tried here, first on a learned potential. The surface's own atoms could move, but none was added or lost. A structure didn't count if a molecule had come off, if two like added atoms had bonded, if one lay among the held atoms, or if it stood over 6 Å above the starting top. DFT calculated 21 of them and relaxed 11, with PET-MAD-S choosing the optimiser's steps. DFT ranked them without spin, apart from the few that had a search for lower states, and then tried 14 of the others again with spin. The lowest in this cell needn't be the real surface's form, nor one that it can reach.", "known_errors": "This kind's check against measurements passed for structures, and missed for energies and levels. In r²SCAN+rVV10, 25 bond lengths of adatoms on metals, Si and Ge were off by a mean 1.3% (0.03 Å), and the commonest site was right in all 30 layers, though for I on Ni(100) the lowest structure was a rebuilt one, and not the measured overlayer. It overbound H, O, Cl and I on metals by a mean 12% of the bond to the free atom (0.41 eV in 14 cases, against a mark of 8%), and by 28% in the four with a halogen. On those 14, rev-vdW-DF2 erred by 12% and RPBE by 5%. They take the lowest calculated coverage, which can be below the measured one. In r²SCAN+rVV10, eight changes of a work function, ionisation energy or electron affinity were off by a mean 38% (0.51 eV, against a mark of 25%), and 11 of 12 measured signs were right. The largest error was 87% (2.6 eV), for O on diamond, where the search found a rebuilt layer that the real surface needn't have. Against nine measured enthalpies of reactions among main-group gases, the bare electronic energies were off by a mean 2% (0.16 eV) in r²SCAN+rVV10, 8% in RPBE, 5% in rev-vdW-DF2 and 2% in HSE06. Against four of tungsten's fluorides, which also lack spin–orbit coupling, r²SCAN+rVV10 overbound by a mean 7% (0.9 eV). Removal energies haven't been checked against measurements, and aren't etch rates. They can jump by several eV between coverages, with how well the hole heals. Of about 1,600 whose remaining atoms another calculation also reached, a fifth were over 10% lower with the rest in its lowest known form. RPBE's removal energies can be far below the others'. In one test each on Si, TiN and HfO₂, relaxing the slabs in RPBE at its own volume raised them by 1, 5 and 19% (up to 0.65 eV), which closed under a fifth of that difference. A second search, twice as hard and from another seed, ended over 0.05 eV a cell above or below the first in 3 of 78 plain overlayers, and in 33 of 76 rebuilt layers. Those 33 differed by a median 3% of the mean reaction energy (0.04 eV), and four by over 10%. On the same structures and one k-point, VASP differed from our DFT code by a mean 0.7% in both 173 reaction energies (0.01 eV) and 100 removal energies (0.03 eV).", "lowest_structure_in_r²SCAN+rVV10": "The added atoms lie on the surface, and break none of its back bonds.", "reaction_energies_eV (negative is downhill)": [{"reaction": "1/2 O₂(g) → O(surface)", "mean_from_the_starting_surface": {"r²SCAN+rVV10": -1.78, "RPBE": -1.08, "rev-vdW-DF2": -1.56}, "methods_on_its_sign": "they agree", "mean_from_3_to_4_in_the_cell": {"r²SCAN+rVV10": -1.44, "RPBE": -0.78, "rev-vdW-DF2": -1.25}}, {"reaction": "O(g) → O(surface)", "mean_from_the_starting_surface": {"r²SCAN+rVV10": -4.61, "RPBE": -3.97, "rev-vdW-DF2": -4.64}, "methods_on_its_sign": "they agree"}, {"reaction": "H₂O(g) → O(surface) + H₂(g)", "mean_from_the_starting_surface": {"r²SCAN+rVV10": 0.7, "RPBE": 1.28, "rev-vdW-DF2": 0.87}, "methods_on_its_sign": "they agree"}], "taking_off_an_atom": {"about": "The energy to take one atom of the surface into the gas, alone or with ligands from within 5 Å. PET-MAD-S ranked up to 12 unlike atoms that have enough within that reach, mostly with only their own and the nearest others, and DFT relaxed what the easiest of those left behind. That had no further search, so each value is an upper bound on its reaction's energy in this cell. A lone atom was taken from a modified site. Bonds and moves are net changes, since a like atom can drop into the hole. Only these products were tried.", "from_this_surface": [{"leaves_as": "Cu(g)", "its_unpaired_electrons_in_r²SCAN+rVV10": 1, "energy_eV": {"r²SCAN+rVV10": 4.89, "RPBE": 3.42, "rev-vdW-DF2": 4.15}, "methods_on_the_sign": "they agree", "bonds_cut": {"Cu–Cu": 9, "Cu–O": 1}, "net_bonds_gained_by_the_rest": {"Cu–O": 1, "Cu–Cu": -4}, "atoms_tried": 2, "largest_move_of_the_rest_Å": 0.87}, {"leaves_as": "CuO(g)", "its_unpaired_electrons_in_r²SCAN+rVV10": 1, "energy_eV": {"r²SCAN+rVV10": 5.99, "RPBE": 4.1, "rev-vdW-DF2": 5.21}, "methods_on_the_sign": "they agree", "bonds_cut": {"Cu–Cu": 9, "Cu–O": 2}, "its_ligands": "It had 1 of its 1 ligand already.", "atoms_tried": 3, "largest_move_of_the_rest_Å": 0.16}], "from_the_starting_surface": [{"leaves_as": "Cu(g)", "its_unpaired_electrons_in_r²SCAN+rVV10": 1, "energy_eV": {"r²SCAN+rVV10": 5.08, "RPBE": 3.77, "rev-vdW-DF2": 4.41}, "methods_on_the_sign": "they agree", "bonds_cut": {"Cu–Cu": 9}, "atoms_tried": 1, "largest_move_of_the_rest_Å": 0.04}]}, "the_modified_layer": {"about": "All in r²SCAN+rVV10, as means over each group. For the surface's own atoms, two numbers are the values before and after the modification. Bonds are judged by distance. A back bond joins two of the starting surface's atoms, other than H and terminal groups, and counts as broken once it's 25% longer or another atom has gone into it. ICOHP (more negative for a stronger covalent bond, and not a bond energy) and the bond order ICOBI come from our DFT code's own, still provisional projection, and compare only between bonds of the same elements. Bader's charges are left out where their basins are in doubt. Löwdin's depend on the projection, and show only trends.", "added_atoms": [{"atoms": "2 O, bonded to 3 Cu, in an hcp hollow", "height_over_those_Å": 1.13, "Bader_charge_e": -0.97, "Löwdin_charge_e": -0.97, "O–Cu": {"length_Å": 1.865, "ICOHP_eV": -2.53, "ICOBI": 0.31}}, {"atoms": "2 O, bonded to 3 Cu, in an fcc hollow", "height_over_those_Å": 1.1, "Bader_charge_e": -0.97, "Löwdin_charge_e": -0.97, "O–Cu": {"length_Å": 1.86, "ICOHP_eV": -2.57, "ICOBI": 0.31}}], "lowest_and_highest_added_atom_over_the_starting_top_Å": [1.11, 1.16], "mean_distance_to_the_nearest_like_added_atom_Å": {"O": 3.83}, "the_surface's_atoms": [{"atoms": "12 Cu, bonded to 1 O of the added atoms", "rise_Å": 0.02, "Bader_charge_e": [-0.03, 0.31], "change_of_Löwdin_charge_e": 0.32, "back_bonds_an_atom": {"before": 9.0, "kept": 9.0}, "kept_back_bonds": {"to": "Cu", "length_Å": [2.513, 2.519], "ICOHP_eV": [-0.86, -0.74], "ICOBI": [0.123, 0.107]}}], "broken_back_bonds_in_the_cell": 0}, "levels_eV": {"work_function_before_and_after": {"r²SCAN+rVV10": [4.95, 6.45], "RPBE": [4.66, 6.08], "rev-vdW-DF2": [5.06, 6.51]}, "its_change": {"r²SCAN+rVV10": 1.5, "RPBE": 1.41, "rev-vdW-DF2": 1.45}}, "other_structures": {"others_that_r²SCAN+rVV10_relaxed_to_within_0.01_to_0.2_eV_a_cell": 6, "some_with_other_sites_or_bonds (which needn't be the next lowest)": [{"r²SCAN+rVV10_energy_above_this_one_eV_a_cell": 0.02, "added_atoms": "4 O bonded to 3 Cu. Broken bonds of the surface's own: 22. New ones: 19."}, {"r²SCAN+rVV10_energy_above_this_one_eV_a_cell": 1.06, "added_atoms": "3 O bonded to 4 Cu, with at least one of those over 0.6 Å above it; 1 O bonded to 3 Cu. Broken bonds of the surface's own: 24. New ones: 9."}]}, "structure": {"about": "Relaxed in r²SCAN+rVV10, in Cartesian Å, and without its 36 deepest atoms.", "cell": [[8.721, 0.0, 0.0], [-4.36, 7.553, 0.0], [0.0, 0.0, 28.0]], "added": ["O 7.28 0.02 11.35", "O 0.74 3.79 11.35", "O -2.20 6.25 11.31", "O 4.34 2.48 11.31"], "others": ["Cu -0.76 3.76 10.23", "Cu 1.46 2.48 10.23", "Cu 1.42 7.54 10.23", "Cu 3.64 6.26 10.23", "Cu 1.43 0.03 10.23", "Cu 5.85 2.52 10.23", "Cu 3.61 3.81 10.23", "Cu -0.69 6.29 10.23", "Cu -0.71 1.28 10.20", "Cu 1.47 5.06 10.20", "Cu 5.78 4.98 10.17", "Cu 3.60 1.20 10.17", "Cu 7.26 2.52 8.17", "Cu 0.74 1.25 8.17", "Cu 0.72 6.30 8.17", "Cu 2.92 5.03 8.17", "Cu -1.46 7.53 8.16", "Cu 5.08 3.76 8.16", "Cu -1.46 5.01 8.15", "Cu 5.08 1.24 8.15", "Cu 5.07 6.28 8.15", "Cu 2.89 2.50 8.15", "Cu 0.73 3.78 8.14", "Cu 7.27 0.00 8.14"]}, "run_times": ["r²SCAN+rVV10 relaxation of the starting surface in our DFT code, with other functionals' single points (60 atoms): 831 s on 16 vCPUs (AMD EPYC).", "r²SCAN+rVV10 relaxations of a gas in our DFT code, with other functionals' single points, 6 runs (1 to 3 atoms): 29 to 800 s each on 8 vCPUs (AMD EPYC).", "relaxations with the treatment undone, on the learned potential PET-MAD-S (1.6): 35 s on 32 vCPUs (AMD EPYC).", "r²SCAN+rVV10 relaxations of the surfaces that products leave behind, in our DFT code, with other functionals' single points, 2 runs (59 to 62 atoms): 465 to 1,313 s each on 32 vCPUs (AMD EPYC).", "basin hopping on the learned potentials PET-MAD-XS and PET-MAD-S (1.6), 2 runs (64 atoms): 706 to 1,006 s each on 16 vCPUs (AMD EPYC).", "random changes to structures, with no calculation: 6 s on 4 vCPUs (Intel Xeon).", "relaxations with a learned potential, and not DFT, 3 runs (64 atoms): 1 to 26 s each on one shared H100.", "r²SCAN+rVV10 relaxations of a coverage's candidates in our DFT code, with other functionals' single points, 3 runs (64 atoms): 627 to 4,386 s each on 32 vCPUs (AMD EPYC, Intel Xeon)."]}